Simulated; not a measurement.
{"formula": "TbTaO4", "space_group": "C2/c", "property": "point defect", "of": {"defect": "Tb vacancy"}, "method": {"name": "HSE06 supercell at one k-point, with the atoms held where r²SCAN left them after a search in PBEsol, and corrected for its size", "program": "VASP 6.6.1, with our DFT code for the band gap and the permittivities, and pydefect 0.10.1 for the correction", "known_error": "This sort of defect wasn't checked systematically, but donors' levels deeper than 0.1 eV were 0.3 eV from measured ones on average, and anion vacancies' 0.5 eV; it binds localised holes less deeply than our study in r²SCAN, by up to 2 eV in the widest gaps."}, "notes": ["Charges from +3 to −3 were calculated, in a supercell of 60 atoms whose images lie 9.9 Å apart. There, at one mean-value k-point, away from Γ, VASP relaxed 60 defect structures with PBEsol, and then, with r²SCAN, the best at each charge that the defect held. A relaxation stops, often at its first step in the second functional, once it is predicted to gain under 4 meV more in the first or 8 meV in the second, and that gain is counted. One that runs out of steps may have up to 50 meV left. The size correction (after Kumagai and Oba) uses a static permittivity of 13 to 30 by axis.", "At a charge of −1 or above, the vacancy's holes can bond the anions around it in many ways. So further starting structures brought those anions together, or moved one towards the empty site. The most promising new structures, if any, were also relaxed in r²SCAN, and count where it finds them clearly lower. A still lower one isn't ruled out. A real Tb ion may take a hole itself, and turn tetravalent, so a state or level that has holes on other atoms may not be real.", "Each charge's spin was chosen at a k-point that splits degenerate levels, and in PBEsol unless another came close there, so a higher one may be the true one. Only the nearest neighbours are listed, so longer bonds may be left out.", "In such a compound of Ta, HSE06's gap may be too wide as well as too narrow, and the levels' depths err with it.", "The remaining notes are on the crystal's structure and ground state.", "Tb is calculated as trivalent, with its 4f electrons held in the core, so their moment and levels are left out. Its PAW file is pslibrary's, regenerated with an added f projector that was set by agreement with VASP.", "Tb's filled 4f level can really lie above the anions' bands, and narrow the gap greatly.", "The gap in r²SCAN is usually too narrow, unless a real 4f level lies inside it.", "The ground state's values with spin–orbit coupling are our DFT code's without it, plus the changes that VASP finds in r²SCAN, since our DFT code can't add it with our PAW files that hold 4f electrons in the core."], "caution": "Some of these results are doubtful; see the notes after them.", "values": {"host_band_gap_eV": 5.71, "stable_charges": null, "transition_levels": [{"charges": "+2/+1", "above_valence_band_eV": null, "below_conduction_band_eV": null}, {"charges": "+1/-3", "above_valence_band_eV": null, "below_conduction_band_eV": null}]}, "structure": {"cell": {"a": 7.01, "b": 10.995, "c": 5.07, "beta": 130.61}, "sites": [["Tb", "4e", 0, 0.1313, 0.25], ["Ta", "4e", 0, 0.6017, 0.25], ["O", "8f", 0.1564, 0.2905, 0.6602], ["O", "8f", 0.2421, 0.4686, 0.21]], "relaxed_in": "r²SCAN", "starting_structure": "a calculated one from the Materials Project"}, "ground_state": {"method": "r²SCAN", "program": "our DFT code", "energy_above_hull_meV_per_atom": 0, "magnetic_order_without_4f_moments": "none"}, "notes_on_the_results": {"notes": ["VASP then ran HSE06 on six of the defect's structures and on the perfect cell, with the atoms held. Those are the states that were stable in r²SCAN or might become so, and the hybrid hasn't tested any other charge. The valence-band top is the perfect cell's highest level, moved by r²SCAN's step from its k-point to the true top, and the gap of 5.7 eV is HSE06's by our DFT code. These values leave out spin–orbit coupling, which narrows the ground state's gap by 0.04 eV. The 4f electrons of Tb are held in the core, so any band edge, level or trapping that they would bring is left out.", "As the Fermi level rises through the gap, the defect's charge seems to go from +2 to +1, then −3. (+2/+1) isn't settled, and came out 1.36 eV above the valence-band top and 4.35 eV below the conduction-band bottom. (+1/−3) isn't settled: at a charge of 0, its hole might trap itself in so polar a crystal, and no distortion that would trap it was calculated. The charge of +1 may not be stable at all, since the state at a charge of 0 may lie lower.", "Counting from the valence-band top, the study from r²SCAN's energies, in the same gap, has (+2/−2) unsettled at 1.32 eV; (−2/−3) at 1.38 eV. That study's energy at a charge of −2 isn't plain r²SCAN's, whose self-interaction tends to spread a carrier. The trapped hole's energy is taken from its orbital, as calculated in the same structure without that carrier. Not all of that study's levels are settled.", "At a charge of −3, its 8 nearest O (at first 2.31 to 2.46 Å away) move about 0.15 Å outwards. At a charge of +1, with two unpaired electrons and 93% of the atoms' spin on two O, one O atom nearby moves 1.3 Å towards the site, and then has 1 O at 1.23 Å. At a charge of +2, with one unpaired electron and 94% of the atoms' spin on three O, one O atom nearby moves 2.4 Å, into the empty site, and then has 2 O at 1.36 to 1.39 Å.", "At a charge of +2, HSE06 leaves a force of 2.1 eV/Å, net of any in the perfect cell, on an atom, so that state might gain up to some tenths of an eV by relaxing. With self-interaction taken out, the study in r²SCAN traps a hole 1.38 eV from the valence-band top, at a charge of −2. Methods can differ by half an eV or more on such a carrier, even on one structure.", "These further numbers aren't settled. By HSE06's own states, at +3, +2, +1, −1, −2 and −3, (+1/−3) lies 1.42 eV above the valence-band top.", "The study in r²SCAN has these doubts, which the hybrid hasn't tested. With the Fermi level at the valence-band top, Ta on Tb's site and a distant vacancy of Ta together cost 3.6 eV less, so there this vacancy may turn into such a pair.", "Another form of this crystal is 4 meV per atom lower, so this one may be unstable to a distortion that this supercell can't hold."]}, "run_times": {"this_property": ["Our DFT code, r²SCAN single point (12 atoms, 75 k-points): 6 s on 4 vCPUs (AMD EPYC).", "Our DFT code, HSE06 single point with band energies (12 atoms, 45 k-points, bands at 5 k-points): 50 s on 16 vCPUs (AMD EPYC).", "Our DFT code, r²SCAN single point with band energies (12 atoms, 128 k-points, bands at 4 k-points): 6 s on 4 vCPUs (AMD EPYC).", "Our DFT code, r²SCAN DFPT Γ-point phonons, permittivity and Born charges with their ground state (12 atoms, 75 k-points, 144-point k-mesh for the field's response in a reduced basis, 672-point k-mesh for the sum of the electric susceptibility): 3.7 min on 16 vCPUs (AMD EPYC).", "pydefect, finite-size charge corrections, 82 runs: 2 to 3 s each on 4 vCPUs, summing to 3.0 min.", "Its runs, timed or not, include those on the perfect crystal, and the semilocal search for the defect's structures."]}}